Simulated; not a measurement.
{"formula": "Hf3Zn2Ga4", "space_group": "C2/m", "property": "relaxed structure and formation energy", "method": {"name": "r²SCAN", "program": "dft", "known_error": "On alloys and other crystals with few anions or none in our tests, it missed measured formation enthalpies by 0.05 eV per atom and volumes by 1.5% on average. Its competing phases and elements may have used any of our builds. Put on one zero, their energies agreed within 0.13 meV per atom in nine of ten, but about one magnetic run in fifty ended in another state."}, "notes": ["A learned potential took the relaxation's first steps, and DFT finished it. No distortion of lower symmetry was looked for, except any that an order of spins or orbitals brings, so the crystal may be unstable against one.", "The values with spin–orbit coupling rest on a further run, with no atom moved. All the others leave it out.", "The hull is built from a list of measured and predicted phases of these elements, in the same method. Most of those were relaxed by a learned potential and then loosely by DFT, which in a few left the potential's cell as it was.", "In our tests the cohesive energies of 22 transition metals missed by 0.4 eV per atom on average, and a compound carries its elements' errors in proportion.", "The states at the Fermi level are averaged over about 0.1 eV.", "A label such as Hf1 counts that element's sites, in the structure's order.", "The formation energy is relative to hcp Hf, hcp Zn and α-Ga.", "Our list of phases has no other structure of this formula, so none was compared."], "values": {"formation_energy_eV_per_atom": -0.439, "energy_above_hull_meV_per_atom": 48, "cohesive_energy_eV_per_atom": 4.15, "band_gap_eV": 0.0, "states_at_fermi_level_per_eV_per_atom": 0.2, "unenhanced_sommerfeld_coefficient_mJ_per_K2_per_mol_of_atoms": 0.48, "density_g_per_cm3": 10.45, "volume_Å3_per_atom": 16.68, "magnetic_order": "none", "formation_energy_with_spin_orbit_eV_per_atom": -0.438, "band_gap_with_spin_orbit_eV": 0.0, "states_at_fermi_level_with_spin_orbit_per_eV_per_atom": 0.19, "dimensions_of_bonding": 3, "is_polar": false, "nearest_neighbours_Å": {"Zn–Ga": 2.43, "Hf–Ga": 2.88}, "neighbours": {"Hf1": "8 Ga (4 at 2.89, 2 at 2.95 and 2 at 2.99 Å), 4 Zn at 2.96 Å and 2 Hf at 3.22 Å", "Hf2": "8 Ga at 2.88 to 2.95 Å, 4 Zn (1 at 2.91 and 3 at 2.93 Å) and 2 Hf at 3.18 and 3.22 Å", "Zn": "4 Ga (1 at 2.43, 2 at 2.44 and 1 at 3.06 Å) and 6 Hf (1 at 2.91, 3 at 2.93 and 2 at 2.96 Å)", "Ga1": "3 Zn (2 at 2.44 and 1 at 3.06 Å), 1 Ga at 2.50 Å and 6 Hf (2 at 2.91, 1 at 2.93 and 3 at 2.95 Å)", "Ga2": "1 Zn at 2.43 Å, 2 Ga at 2.48 Å and 6 Hf at 2.88 to 2.99 Å"}, "shortest_distances_of_other_pairs_Å": {"Zn–Zn": 3.93}, "lowest_mixture_of_other_formulas": [{"formula": "Hf2Zn3Ga3", "space_group": "Pmmm", "share_of_atoms": 0.593, "formation_energy_eV_per_atom": -0.419, "structure_is_by_analogy": true}, {"formula": "HfGa", "space_group": "I4_1/amd", "share_of_atoms": 0.222, "formation_energy_eV_per_atom": -0.604, "structure_is_by_analogy": true}, {"formula": "Hf2Ga3", "space_group": "Fdd2", "share_of_atoms": 0.185, "formation_energy_eV_per_atom": -0.561, "structure_is_from": "the Materials Project"}], "energy_above_that_mixture_meV_per_atom": 48}, "structure": {"cell": {"a": 9.768, "b": 4.248, "c": 8.016, "beta": 115.46}, "sites": [["Hf", "2a", 0, 0, 0], ["Hf", "4i", 0.3374, 0, 0.3296], ["Zn", "4i", 0.3826, 0, 0.7155], ["Ga", "4i", 0.0651, 0, 0.3954], ["Ga", "4i", 0.2855, 0, 0.9483]], "relaxed_in": "r²SCAN", "before_relaxation": {"source": "a calculated one from the Alexandria database", "space_group": "C2/m", "cell": {"a": 9.836, "b": 4.294, "c": 8.109, "beta": 115.99}, "sites": [["Hf", "2a", 0, 0, 0], ["Hf", "4i", 0.3367, 0, 0.3304], ["Zn", "4i", 0.3859, 0, 0.7182], ["Ga", "4i", 0.0655, 0, 0.3958], ["Ga", "4i", 0.2845, 0, 0.9468]]}}, "notes_on_the_results": {"notes": ["The HfGa in the mixture lies 29 meV per atom below a measured form, which is in space group Pbcm (COD 1522450).", "No lower state came from starting with parallel spins.", "Its electrons could fill whole bands, but these overlap the next by at least 0.90 eV."]}, "run_times": {"relaxation_and_ground_state": ["The learned potential PET-MAD, first guess at the structure, which DFT may not use (9 atoms): 13 s on 4 vCPUs (AMD EPYC).", "r²SCAN single point, 2 runs (9 atoms): 22 s (72 k-points, spin-polarised) and 23 s (240 k-points, light settings) on 4 vCPUs (Intel Xeon).", "r²SCAN single point, 3 runs (9 atoms): from 6 s to 13 s (both of those: 240 k-points, spin-polarised, light settings) on 16 vCPUs, summing to 25 s.", "r²SCAN relaxation (9 atoms, 240 k-points, 6 steps): 20 s on 16 vCPUs (Intel Xeon).", "r²SCAN single point with band energies (9 atoms, 288 k-points, bands at 414 k-points): 22 s on 16 vCPUs (Intel Xeon).", "r²SCAN single point with density of states (9 atoms, 144 k-points, 1,152-point k-mesh for the density of states): 18 s on 16 vCPUs (Intel Xeon).", "r²SCAN+SOC single point with density of states (9 atoms, 144 k-points, 1,152-point k-mesh for the density of states): 79 s on 16 vCPUs (Intel Xeon).", "Together these used 48 vCPU-minutes."]}}